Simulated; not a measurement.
{"material": "amorphous Ti₀.₇Al₀.₃O₁.₈₅ on Si₃Ge", "family": "amorphous insulators on silicon, germanium and other cubic channels", "design": {"channel": "Si3Ge", "host": "Ti", "guest": "Al", "share": 0.3, "nitrogen": 0}, "what": "one periodic stack of amorphous Ti₀.₇Al₀.₃O₁.₈₅ and Si₃Ge(001), with two interfaces", "formula": "Al12Ti28Ge24O90Si64", "method": "A stack is periodic, with two abrupt interfaces on Si₃Ge(001), and has no native oxide, interlayer, hydrogen or fixed charge. The insulator has just enough extra anions to take the electrons of the faces' cut bonds. The channel is an unstrained, ordered cell of eight atoms, and not a random alloy. The insulator was melted and quenched between the faces by the learned potential PET-MAD, with every mass set to 25 u, under restraints that keep the channel whole, its back bonds free of anions, the anions apart and the film unpolarised. Then r²SCAN relaxed it for up to about eight steps at one k-point, with the channel's inner planes held, and lined up the two sides by the potentials at their atoms. The insulator's edges are medians over 6 cells of the glass alone, which PET-MAD quenched and r²SCAN relaxed. They are from PBE0 with 1/ε∞ of exact exchange, in one snapshot of PET-MAD's zero-point and 300 K vibrations. The channel's edges are HSE06's at r²SCAN's lattice, with the valence edge raised as spin–orbit coupling raises r²SCAN's. The code is our DFT code, but for the channel's lattice and spin–orbit shift and the glass's ε∞, which are VASP's.", "check_against_measurements": {"summary": "This method failed its check, against internal photoemission from one group on 12 channels and photoemission from seven groups on silicon. Between channels, a change in the insulator's conduction edge over the channel's valence edge was 0.68 eV off (root mean square), where 0.5 was allowed and predicting no change gives 0.70. A change of insulator was 0.69 eV off for electrons, against 0.64, and 0.87 for holes, against 0.92. Without silica, both were about twice as far off as predicting no change. Against internal photoemission, the conduction edges of insulators other than silica lay 0.5 eV too low on silicon, on average, and 0.5 eV too high on germanium. Barriers for holes were 0.7 eV too high on average, and Al₂O₃'s and HfO₂'s on silicon 0.9 to 2.3 eV too high. Nine of the alloy channels weren't compared, SiGe among them. The channel's gap, which the barrier for electrons subtracts, is unchecked, as are the density, the permittivity and the bonds.", "properties": {}}, "caveats": ["The potential feels no long-range field, and it sets where the ions near the interface end up, and so the interface's dipole. Melting eight pairs again in r²SCAN moved their mean barriers by up to 0.7 eV, and the standard errors leave that out.", "A stack has a gap if r²SCAN gives it over 0.3 eV at its one k-point. The others are averaged in, and the mean is unsound if they are the majority.", "By our own rule, a cell is partly crystallised if its cations' strongest Bragg peak is over half a perfect crystal's. Glassy ones have 0.15 to 0.4 of it, and some lie between.", "The hybrid's gaps of these glasses can miss those of real films by about 2 eV either way. Silica's is 9.9 eV against a measured 8.9 (Afanas'ev and Stesmans, 2000)."], "against_photoemission": "This very pair wasn't compared. In the check's TiO₂ on Si, the barrier for holes is 1.13 eV above one group's measured value. This design may miss by another amount.", "this_stack": {"electron_barrier_ev": 0.838, "hole_barrier_ev": 3.538, "r2scan_gap_at_one_k_point_ev": 0.801}, "mean_of_all_stacks": {"electron_barrier_ev": null, "hole_barrier_ev": null, "percent_with_a_gap": 20.0}, "partly_crystallised": false, "strongest_bragg_peak_of_the_cations": 0.252, "mean_atom_of_the_channel_faces": {"bonds_to_insulator_anions": 2.0, "bonds_to_insulator_cations": 0.0, "bonds_along_the_face": 0.0, "share_with_under_four_bonds": 0.0}, "largest_force_left_ev_angstrom": 0.112, "quench_ps": 14.4, "structure_from_learned_potential": {"lattice_angstrom": [[10.99, 0.0, 0.0], [0.0, 10.99, 0.0], [0.0, 0.0, 30.71]], "sites_fractional": [["Si", 0.9721, 0.9813, 0.4505], ["Si", 0.276, 0.2702, 0.4487], ["Si", 0.021, 0.523, 0.4461], ["Si", 0.2203, 0.7272, 0.4436], ["Si", 0.5237, 0.0285, 0.4495], ["Si", 0.7247, 0.2357, 0.4519], ["Si", 0.4633, 0.4899, 0.4472], ["Si", 0.7818, 0.7627, 0.4547], ["Ge", 0.1237, 0.3695, 0.4049], ["Si", 0.382, 0.1298, 0.4036], ["Ge", 0.1137, 0.8767, 0.4035], ["Si", 0.3677, 0.6275, 0.4003], ["Ge", 0.6184, 0.3793, 0.4069], ["Si", 0.8696, 0.1285, 0.4067], ["Ge", 0.6272, 0.8686, 0.4098], ["Si", 0.8796, 0.6316, 0.4034], ["Si", 0.9965, 0.2467, 0.3598], ["Ge", 0.2511, 0.0019, 0.3598], ["Si", 0.9982, 0.7505, 0.3565], ["Ge", 0.2465, 0.4968, 0.3567], ["Si", 0.5017, 0.2529, 0.358], ["Ge", 0.7481, 0.9982, 0.3601], ["Si", 0.5013, 0.7518, 0.3598], ["Ge", 0.7504, 0.502, 0.3602], ["Si", 0.1236, 0.1264, 0.3131], ["Si", 0.3764, 0.3736, 0.3131], ["Si", 0.1236, 0.6264, 0.3131], ["Si", 0.3764, 0.8736, 0.3131], ["Si", 0.6236, 0.1264, 0.3131], ["Si", 0.8764, 0.3736, 0.3131], ["Si", 0.6236, 0.6264, 0.3131], ["Si", 0.8764, 0.8736, 0.3131], ["Si", 0.9986, 0.0014, 0.2694], ["Si", 0.2514, 0.2486, 0.2694], ["Si", 0.9986, 0.5014, 0.2694], ["Si", 0.2514, 0.7486, 0.2694], ["Si", 0.4986, 0.0014, 0.2694], ["Si", 0.7514, 0.2486, 0.2694], ["Si", 0.4986, 0.5014, 0.2694], ["Si", 0.7514, 0.7486, 0.2694], ["Ge", 0.1236, 0.3736, 0.2247], ["Si", 0.3764, 0.1264, 0.2247], ["Ge", 0.1236, 0.8736, 0.2247], ["Si", 0.3764, 0.6264, 0.2247], ["Ge", 0.6236, 0.3736, 0.2247], ["Si", 0.8764, 0.1264, 0.2247], ["Ge", 0.6236, 0.8736, 0.2247], ["Si", 0.8764, 0.6264, 0.2247], ["Si", 0.9986, 0.2486, 0.1789], ["Ge", 0.2514, 0.0014, 0.1789], ["Si", 0.9986, 0.7486, 0.1789], ["Ge", 0.2514, 0.5014, 0.1789], ["Si", 0.4986, 0.2486, 0.1789], ["Ge", 0.7514, 0.0014, 0.1789], ["Si", 0.4986, 0.7486, 0.1789], ["Ge", 0.7514, 0.5014, 0.1789], ["Si", 0.1236, 0.1264, 0.1342], ["Si", 0.3764, 0.3736, 0.1342], ["Si", 0.1236, 0.6264, 0.1342], ["Si", 0.3764, 0.8736, 0.1342], ["Si", 0.6236, 0.1264, 0.1342], ["Si", 0.8764, 0.3736, 0.1342], ["Si", 0.6236, 0.6264, 0.1342], ["Si", 0.8764, 0.8736, 0.1342], ["Si", 0.9949, 0.0009, 0.0883], ["Si", 0.25, 0.2493, 0.0894], ["Si", 0.9998, 0.4998, 0.0901], ["Si", 0.2558, 0.7466, 0.0906], ["Si", 0.5001, 0.9956, 0.09], ["Si", 0.7572, 0.244, 0.0894], ["Si", 0.4974, 0.4984, 0.092], ["Si", 0.7532, 0.7533, 0.0905], ["Ge", 0.1161, 0.368, 0.0432], ["Si", 0.3758, 0.1211, 0.047], ["Ge", 0.1229, 0.866, 0.0478], ["Si", 0.3819, 0.6227, 0.0458], ["Ge", 0.6193, 0.3667, 0.0502], ["Si", 0.8741, 0.1231, 0.0386], ["Ge", 0.624, 0.869, 0.0435], ["Si", 0.8835, 0.6337, 0.0476], ["Si", 0.0214, 0.2254, 0.994], ["Ge", 0.2322, 0.0074, 0.0018], ["Si", 0.0182, 0.7357, 0.9994], ["Ge", 0.237, 0.5115, 0.9998], ["Si", 0.5072, 0.2356, 0.0042], ["Ge", 0.714, 0.021, 0.9934], ["Si", 0.5322, 0.7114, 0.0012], ["Ge", 0.7413, 0.5094, 0.0109], ["O", 0.0282, 0.2412, 0.8518], ["O", 0.5339, 0.339, 0.8024], ["O", 0.2958, 0.8665, 0.8528], ["Ti", 0.8291, 0.5458, 0.7937], ["Ti", 0.0973, 0.1789, 0.9018], ["Al", 0.6555, 0.9179, 0.8945], ["Ti", 0.3916, 0.272, 0.825], ["O", 0.4552, 0.9838, 0.4936], ["O", 0.3365, 0.2284, 0.7686], ["O", 0.9176, 0.2458, 0.7546], ["Ti", 0.3562, 0.8273, 0.9193], ["Al", 0.9893, 0.8769, 0.9123], ["O", 0.1163, 0.7245, 0.702], ["Al", 0.6536, 0.3038, 0.764], ["O", 0.4944, 0.5669, 0.4905], ["O", 0.0822, 0.7526, 0.8951], ["O", 0.7369, 0.2744, 0.8175], ["Ti", 0.1222, 0.1363, 0.5297], ["Al", 0.6051, 0.1081, 0.7], ["O", 0.8335, 0.8811, 0.6728], ["O", 0.2598, 0.3891, 0.8203], ["O", 0.4856, 0.9275, 0.897], ["O", 0.2465, 0.8425, 0.6267], ["O", 0.7469, 0.3545, 0.8974], ["O", 0.4734, 0.3502, 0.8795], ["Ti", 0.4648, 0.6175, 0.5463], ["O", 0.0867, 0.4183, 0.765], ["O", 0.8252, 0.7061, 0.8212], ["O", 0.5211, 0.5079, 0.6637], ["O", 0.6053, 0.1412, 0.985], ["O", 0.0186, 0.4773, 0.6875], ["O", 0.9382, 0.6172, 0.7573], ["Ti", 0.437, 0.8768, 0.7323], ["O", 0.1136, 0.1476, 0.592], ["Al", 0.009, 0.2637, 0.6035], ["Al", 0.2411, 0.7357, 0.6672], ["O", 0.1315, 0.1284, 0.9827], ["O", 0.9623, 0.2514, 0.6609], ["O", 0.3357, 0.3402, 0.6263], ["O", 0.3295, 0.5316, 0.5656], ["O", 0.9939, 0.2714, 0.9433], ["O", 0.8746, 0.8769, 0.4661], ["Ti", 0.1721, 0.9827, 0.6127], ["Ti", 0.0797, 0.5864, 0.7293], ["O", 0.2561, 0.5526, 0.7436], ["Al", 0.7106, 0.036, 0.795], ["O", 0.6448, 0.1349, 0.756], ["O", 0.3271, 0.9935, 0.736], ["O", 0.8598, 0.8738, 0.8768], ["Ti", 0.4406, 0.9526, 0.8389], ["Ti", 0.7428, 0.2849, 0.6426], ["Al", 0.6309, 0.374, 0.8543], ["O", 0.4291, 0.3117, 0.9704], ["O", 0.0329, 0.0396, 0.4942], ["O", 0.748, 0.6902, 0.4979], ["O", 0.6323, 0.6116, 0.9854], ["O", 0.8491, 0.5824, 0.9125], ["O", 0.2656, 0.4748, 0.9441], ["O", 0.4578, 0.1631, 0.6839], ["O", 0.6451, 0.7578, 0.8948], ["Ti", 0.3486, 0.893, 0.5246], ["Ti", 0.9237, 0.5039, 0.6271], ["O", 0.3732, 0.3884, 0.7098], ["O", 0.4771, 0.8603, 0.7873], ["Ti", 0.7494, 0.6563, 0.8734], ["O", 0.7297, 0.9792, 0.9395], ["O", 0.2369, 0.9962, 0.5529], ["O", 0.1463, 0.6219, 0.823], ["Ti", 0.1022, 0.4692, 0.832], ["O", 0.3703, 0.3796, 0.4614], ["Ti", 0.8981, 0.2291, 0.8125], ["O", 0.724, 0.1344, 0.664], ["Ti", 0.2457, 0.4671, 0.6101], ["Ti", 0.9023, 0.8157, 0.6231], ["Al", 0.1551, 0.61, 0.9173], ["O", 0.4325, 0.7814, 0.5538], ["O", 0.2715, 0.7968, 0.4864], ["O", 0.9569, 0.468, 0.4891], ["O", 0.1265, 0.6212, 0.4609], ["O", 0.8524, 0.5255, 0.567], ["O", 0.1153, 0.631, 0.9767], ["Ti", 0.7292, 0.8409, 0.7132], ["Ti", 0.2512, 0.375, 0.755], ["O", 0.7365, 0.4516, 0.7555], ["O", 0.9243, 0.4424, 0.8239], ["O", 0.7711, 0.8997, 0.7681], ["O", 0.84, 0.4229, 0.9774], ["O", 0.3746, 0.7449, 0.7017], ["O", 0.0745, 0.419, 0.6057], ["Ti", 0.3003, 0.1361, 0.7065], ["O", 0.0101, 0.2685, 0.5381], ["O", 0.0573, 0.0216, 0.9038], ["O", 0.8505, 0.3058, 0.5937], ["O", 0.6849, 0.5271, 0.8414], ["O", 0.7721, 0.2987, 0.4971], ["O", 0.1706, 0.2572, 0.7144], ["O", 0.6323, 0.9838, 0.8408], ["O", 0.2515, 0.2405, 0.9011], ["Ti", 0.8827, 0.3772, 0.531], ["O", 0.5276, 0.5675, 0.7419], ["O", 0.624, 0.3252, 0.7044], ["O", 0.7846, 0.46, 0.6593], ["O", 0.9568, 0.8277, 0.9656], ["O", 0.0738, 0.4858, 0.8915], ["O", 0.4577, 0.7732, 0.9629], ["O", 0.8625, 0.0617, 0.815], ["Al", 0.1617, 0.7735, 0.8445], ["O", 0.7966, 0.7819, 0.5823], ["Ti", 0.6563, 0.5196, 0.7037], ["Ti", 0.3981, 0.5604, 0.7083], ["Al", 0.3586, 0.3483, 0.9216], ["O", 0.6077, 0.6004, 0.5705], ["O", 0.27, 0.5813, 0.6523], ["Ti", 0.8782, 0.4198, 0.9194], ["O", 0.2951, 0.681, 0.9049], ["O", 0.5951, 0.304, 0.6189], ["O", 0.6265, 0.1286, 0.465], ["O", 0.5837, 0.9392, 0.7052], ["O", 0.2643, 0.9277, 0.9533], ["O", 0.2306, 0.2113, 0.4946], ["O", 0.9589, 0.6583, 0.6325], ["O", 0.2222, 0.0666, 0.663], ["Al", 0.7516, 0.6514, 0.5532], ["Ti", 0.0136, 0.3144, 0.7114], ["O", 0.4059, 0.1096, 0.8368], ["Ti", 0.4779, 0.3375, 0.6598], ["Ti", 0.8931, 0.8729, 0.8187], ["O", 0.0494, 0.8559, 0.8142], ["O", 0.0184, 0.9246, 0.6087], ["O", 0.7102, 0.6811, 0.7067]]}, "structure_after_r2scan": {"lattice_angstrom": [[10.99, 0.0, 0.0], [0.0, 10.99, 0.0], [0.0, 0.0, 30.71]], "sites_fractional": [["Si", 0.9734, 0.9817, 0.4481], ["Si", 0.2804, 0.2717, 0.4465], ["Si", 0.0216, 0.5244, 0.4441], ["Si", 0.2208, 0.727, 0.4425], ["Si", 0.5249, 0.0292, 0.4469], ["Si", 0.7268, 0.2338, 0.4504], ["Si", 0.466, 0.4904, 0.4453], ["Si", 0.7841, 0.7632, 0.4523], ["Ge", 0.1239, 0.3691, 0.4048], ["Si", 0.3842, 0.1314, 0.4021], ["Ge", 0.1169, 0.878, 0.4028], ["Si", 0.3688, 0.6283, 0.3998], ["Ge", 0.6215, 0.3801, 0.4067], ["Si", 0.8715, 0.1294, 0.4058], ["Ge", 0.6265, 0.867, 0.4094], ["Si", 0.8806, 0.632, 0.402], ["Si", 0.9974, 0.2472, 0.3589], ["Ge", 0.2528, 0.0033, 0.3588], ["Si", 0.9998, 0.7516, 0.3559], ["Ge", 0.2469, 0.4972, 0.3564], ["Si", 0.5039, 0.2548, 0.3572], ["Ge", 0.7488, 0.9981, 0.3596], ["Si", 0.5012, 0.7516, 0.3589], ["Ge", 0.7516, 0.5024, 0.3591], ["Si", 0.1236, 0.1264, 0.3131], ["Si", 0.3764, 0.3736, 0.3131], ["Si", 0.1236, 0.6264, 0.3131], ["Si", 0.3764, 0.8736, 0.3131], ["Si", 0.6236, 0.1264, 0.3131], ["Si", 0.8764, 0.3736, 0.3131], ["Si", 0.6236, 0.6264, 0.3131], ["Si", 0.8764, 0.8736, 0.3131], ["Si", 0.9986, 0.0014, 0.2694], ["Si", 0.2514, 0.2486, 0.2694], ["Si", 0.9986, 0.5014, 0.2694], ["Si", 0.2514, 0.7486, 0.2694], ["Si", 0.4986, 0.0014, 0.2694], ["Si", 0.7514, 0.2486, 0.2694], ["Si", 0.4986, 0.5014, 0.2694], ["Si", 0.7514, 0.7486, 0.2694], ["Ge", 0.1236, 0.3736, 0.2247], ["Si", 0.3764, 0.1264, 0.2247], ["Ge", 0.1236, 0.8736, 0.2247], ["Si", 0.3764, 0.6264, 0.2247], ["Ge", 0.6236, 0.3736, 0.2247], ["Si", 0.8764, 0.1264, 0.2247], ["Ge", 0.6236, 0.8736, 0.2247], ["Si", 0.8764, 0.6264, 0.2247], ["Si", 0.9986, 0.2486, 0.1789], ["Ge", 0.2514, 0.0014, 0.1789], ["Si", 0.9986, 0.7486, 0.1789], ["Ge", 0.2514, 0.5014, 0.1789], ["Si", 0.4986, 0.2486, 0.1789], ["Ge", 0.7514, 0.0014, 0.1789], ["Si", 0.4986, 0.7486, 0.1789], ["Ge", 0.7514, 0.5014, 0.1789], ["Si", 0.1236, 0.1264, 0.1342], ["Si", 0.3764, 0.3736, 0.1342], ["Si", 0.1236, 0.6264, 0.1342], ["Si", 0.3764, 0.8736, 0.1342], ["Si", 0.6236, 0.1264, 0.1342], ["Si", 0.8764, 0.3736, 0.1342], ["Si", 0.6236, 0.6264, 0.1342], ["Si", 0.8764, 0.8736, 0.1342], ["Si", 0.9957, 0.0007, 0.0883], ["Si", 0.2501, 0.2497, 0.0894], ["Si", 0.0002, 0.4996, 0.09], ["Si", 0.2546, 0.7489, 0.0906], ["Si", 0.4995, 0.996, 0.0895], ["Si", 0.7554, 0.2456, 0.0897], ["Si", 0.4957, 0.4991, 0.0927], ["Si", 0.7528, 0.7543, 0.0897], ["Ge", 0.119, 0.3706, 0.0422], ["Si", 0.3772, 0.1247, 0.0463], ["Ge", 0.125, 0.8693, 0.0462], ["Si", 0.382, 0.6254, 0.0464], ["Ge", 0.6142, 0.3663, 0.0508], ["Si", 0.8738, 0.1238, 0.0392], ["Ge", 0.6231, 0.8708, 0.0417], ["Si", 0.8845, 0.6333, 0.047], ["Si", 0.0223, 0.2249, 0.9957], ["Ge", 0.2369, 0.0123, 0.001], ["Si", 0.0199, 0.736, 0.9993], ["Ge", 0.2417, 0.5154, 0.0002], ["Si", 0.509, 0.2362, 0.0025], ["Ge", 0.7172, 0.024, 0.9931], ["Si", 0.5302, 0.7105, 0.0006], ["Ge", 0.7346, 0.5118, 0.0138], ["O", 0.0259, 0.2388, 0.8553], ["O", 0.5479, 0.3388, 0.8003], ["O", 0.3075, 0.8847, 0.8516], ["Ti", 0.8453, 0.5487, 0.7926], ["Ti", 0.1004, 0.1787, 0.9049], ["Al", 0.6823, 0.9151, 0.8922], ["Ti", 0.4033, 0.2747, 0.8223], ["O", 0.4548, 0.9821, 0.4906], ["O", 0.3483, 0.2296, 0.7661], ["O", 0.9339, 0.2503, 0.7531], ["Ti", 0.3684, 0.8371, 0.9176], ["Al", 0.9922, 0.8781, 0.9126], ["O", 0.1313, 0.7277, 0.6994], ["Al", 0.6708, 0.3049, 0.7627], ["O", 0.5027, 0.5684, 0.4881], ["O", 0.0803, 0.752, 0.8952], ["O", 0.7528, 0.2783, 0.816], ["Ti", 0.1269, 0.1345, 0.5272], ["Al", 0.62, 0.106, 0.6987], ["O", 0.8486, 0.8839, 0.6715], ["O", 0.2728, 0.3941, 0.816], ["O", 0.5045, 0.9228, 0.8954], ["O", 0.2621, 0.8466, 0.6254], ["O", 0.7305, 0.3417, 0.8979], ["O", 0.4715, 0.3595, 0.876], ["Ti", 0.4768, 0.6176, 0.5441], ["O", 0.1002, 0.4248, 0.7613], ["O", 0.8445, 0.7027, 0.8241], ["O", 0.5376, 0.5103, 0.6624], ["O", 0.6078, 0.1426, 0.983], ["O", 0.0326, 0.4837, 0.6857], ["O", 0.9471, 0.6251, 0.7546], ["Ti", 0.4508, 0.8783, 0.7313], ["O", 0.1193, 0.1473, 0.5897], ["Al", 0.0203, 0.2668, 0.6012], ["Al", 0.2576, 0.7379, 0.6653], ["O", 0.1323, 0.1311, 0.9803], ["O", 0.9741, 0.2595, 0.6589], ["O", 0.3519, 0.3431, 0.6249], ["O", 0.3407, 0.5308, 0.5633], ["O", 0.9892, 0.272, 0.9449], ["O", 0.8753, 0.8784, 0.4634], ["Ti", 0.185, 0.9848, 0.6104], ["Ti", 0.0919, 0.5926, 0.7284], ["O", 0.2704, 0.5544, 0.7401], ["Al", 0.7256, 0.0332, 0.7928], ["O", 0.6613, 0.1356, 0.7543], ["O", 0.3426, 0.9965, 0.7322], ["O", 0.8635, 0.8847, 0.8763], ["Ti", 0.4565, 0.9566, 0.8383], ["Ti", 0.7596, 0.2863, 0.6419], ["Al", 0.6324, 0.3762, 0.8526], ["O", 0.4347, 0.3124, 0.9674], ["O", 0.036, 0.0382, 0.4922], ["O", 0.7547, 0.6913, 0.4964], ["O", 0.6313, 0.6112, 0.9847], ["O", 0.8598, 0.56, 0.9122], ["O", 0.2781, 0.4888, 0.9438], ["O", 0.4751, 0.1655, 0.682], ["O", 0.6654, 0.754, 0.8949], ["Ti", 0.3541, 0.8901, 0.5229], ["Ti", 0.9384, 0.506, 0.6253], ["O", 0.3906, 0.39, 0.7085], ["O", 0.4884, 0.8626, 0.7866], ["Ti", 0.764, 0.6458, 0.8741], ["O", 0.74, 0.9824, 0.9393], ["O", 0.2434, 0.9957, 0.5509], ["O", 0.1607, 0.6352, 0.817], ["Ti", 0.1205, 0.4828, 0.8289], ["O", 0.3718, 0.3824, 0.4606], ["Ti", 0.9109, 0.2298, 0.8116], ["O", 0.7391, 0.1362, 0.6634], ["Ti", 0.2601, 0.4689, 0.6084], ["Ti", 0.915, 0.8165, 0.6214], ["Al", 0.1665, 0.6161, 0.9176], ["O", 0.4439, 0.7809, 0.5513], ["O", 0.2722, 0.7947, 0.486], ["O", 0.9552, 0.4696, 0.4869], ["O", 0.1265, 0.6218, 0.4597], ["O", 0.8635, 0.5266, 0.5661], ["O", 0.1217, 0.6355, 0.9762], ["Ti", 0.7448, 0.8405, 0.7115], ["Ti", 0.2646, 0.3788, 0.7522], ["O", 0.7522, 0.4536, 0.7543], ["O", 0.9432, 0.448, 0.821], ["O", 0.7863, 0.8948, 0.767], ["O", 0.8174, 0.4091, 0.9797], ["O", 0.3905, 0.7464, 0.7001], ["O", 0.0881, 0.4209, 0.6034], ["Ti", 0.3159, 0.1412, 0.7038], ["O", 0.0182, 0.2704, 0.5352], ["O", 0.0639, 0.0207, 0.9047], ["O", 0.8617, 0.3057, 0.5918], ["O", 0.6954, 0.5251, 0.8401], ["O", 0.7761, 0.2949, 0.496], ["O", 0.1845, 0.262, 0.7114], ["O", 0.6485, 0.9822, 0.839], ["O", 0.2514, 0.246, 0.9025], ["Ti", 0.8876, 0.3759, 0.5291], ["O", 0.544, 0.5714, 0.7405], ["O", 0.6396, 0.3297, 0.7034], ["O", 0.7989, 0.4622, 0.6576], ["O", 0.9566, 0.8247, 0.9648], ["O", 0.1067, 0.4944, 0.8863], ["O", 0.4561, 0.7605, 0.9593], ["O", 0.877, 0.0622, 0.8115], ["Al", 0.1819, 0.7735, 0.8491], ["O", 0.8088, 0.7822, 0.5809], ["Ti", 0.672, 0.5197, 0.7026], ["Ti", 0.4151, 0.5631, 0.7066], ["Al", 0.361, 0.3549, 0.9202], ["O", 0.6191, 0.5999, 0.5686], ["O", 0.2876, 0.584, 0.6499], ["Ti", 0.8598, 0.3981, 0.9242], ["O", 0.2919, 0.6979, 0.8951], ["O", 0.6121, 0.3062, 0.6177], ["O", 0.6282, 0.1272, 0.4632], ["O", 0.5983, 0.9388, 0.7043], ["O", 0.2803, 0.9396, 0.9515], ["O", 0.2356, 0.2075, 0.4918], ["O", 0.9747, 0.6609, 0.6301], ["O", 0.2407, 0.0752, 0.659], ["Al", 0.7633, 0.652, 0.5515], ["Ti", 0.0274, 0.3205, 0.71], ["O", 0.4247, 0.116, 0.8366], ["Ti", 0.4942, 0.339, 0.658], ["Ti", 0.9078, 0.873, 0.8188], ["O", 0.0629, 0.8597, 0.8177], ["O", 0.0323, 0.9221, 0.606], ["O", 0.7254, 0.6822, 0.7033]]}, "definitions": "The barrier for holes is the channel's valence edge less the insulator's, and that for electrons is the insulator's conduction edge less the channel's. By our own rule, the glass's valence edge passes over one filled level for every 20 anions, which in oxides usually puts it 0.2 to 0.7 eV under the highest, and with nitrogen can put it further. Its conduction edge passes over up to as many empty levels that are spread over fewer than ten atoms.", "notes_on_the_results": {"why_null": "Most of this design's stacks have no gap, so charge can cross their interfaces and pin the line-up. The mean barriers are left null, as are those of each stack with no gap."}, "run_times": ["r²SCAN and HSE06 on the channel's crystal in our DFT code (8 atoms): 120 s on 16 vCPUs (Intel Xeon).", "melt, quench and vibrations of the glass with PET-MAD, 6 runs (114 atoms): 1,011 to 3,259 s each on 4 vCPUs (AMD EPYC, Intel Xeon).", "r²SCAN relaxation of the glass in our DFT code, 6 runs (114 atoms): 155 to 1,145 s each on 16 vCPUs (AMD EPYC, Intel Xeon).", "levels of the glass in our DFT code, once with HSE06 and twice with dielectric-dependent PBE0, 6 runs (114 atoms): 428 to 789 s each on 16 vCPUs (AMD EPYC, Intel Xeon).", "melt and quench of the insulator on the channel with PET-MAD, 10 runs (218 atoms): 597 to 5,434 s each on 16 vCPUs (AMD EPYC, Intel Xeon).", "r²SCAN relaxation of the stack in our DFT code, 10 runs (218 atoms): 135 to 480 s each on 16 vCPUs (AMD EPYC, Intel Xeon)."]}